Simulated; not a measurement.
{"formula": "GdTbO2Se", "space_group": "P3m1", "property": "relaxed structure and formation energy", "method": {"name": "r²SCAN", "program": "our DFT code", "known_error": "On compounds of trivalent lanthanides with 4f in the core in our tests, it missed measured volumes by 1.5% and five formation enthalpies by 0.1 eV per atom on average. Its competing phases and elements may have used any of our builds. Put on one zero, their energies agreed within 0.13 meV per atom in nine of ten, but about one magnetic run in fifty ended in another state."}, "notes": ["A learned potential took the relaxation's first steps, and DFT finished it. No distortion of lower symmetry was looked for, except any that an order of spins or orbitals brings, so the crystal may be unstable against one.", "The hull is built from a list of measured and predicted phases of these elements, in the same method. Most of those were relaxed by a learned potential and then loosely by DFT, which in a few left the potential's cell as it was.", "A label such as O1 counts that element's sites, in the structure's order.", "Our list of phases has no other structure of this formula, so none was compared.", "Tb is calculated as trivalent, with its 4f electrons held in the core, so their moment and levels are left out. Its PAW file is pslibrary's, regenerated with an added f projector that was set by agreement with VASP.", "Holding 4f in the core leaves false steps in formation energy from one lanthanide to the next. In our tests against measurement, and relative to La₂O₃, the sesquioxides in plain r²SCAN are bound too weakly by 0.4 eV for each Pr, 0.25 for Nd and 0.1 for Sm, and too strongly by up to 0.1 for Tb to Er and 0.2 for Tm. Gd's and Lu's, with 4f in the valence, are 0.15 and 0.2 too weak on that scale. The steps are smaller in alloys. The energy above the hull mostly cancels these steps. A frozen 4f shell overstates the lanthanides' contraction. In our r²SCAN tests against measured cells, insulators' volumes were typically 2% too large with Pr or Nd and 1 to 2% too small with Dy to Tm, against 0.5% too large with Y, La or Lu. Tb's filled 4f level can really lie above the anions' bands, and narrow the gap greatly. Tb₂O₃'s measured optical gap is 3.8 eV (quoted by Gillen et al., arXiv:1208.0503), while in our test HSE06 gave 5.1 with Tb's 4f shell frozen.", "Its gap is called direct or indirect in the zone of the magnetic cell, which is 4 times as large as the crystal's primitive cell and folds its bands.", "The gap in r²SCAN is usually too narrow, unless a real 4f level lies inside it.", "r²SCAN can choose the wrong magnetic order, or give one to a crystal that really has none."], "structure": {"cell": {"a": 3.87, "c": 6.849}, "sites": [["Gd", "1a", 0, 0, 0], ["Tb", "1b", "1/3", "2/3", 0.4194], ["O", "1a", 0, 0, 0.3371], ["O", "1b", "1/3", "2/3", 0.0868], ["Se", "1c", "2/3", "1/3", 0.7082]], "relaxed_in": "r²SCAN", "before_relaxation": {"source": "a calculated one from the Open Quantum Materials Database", "space_group": "P3m1", "cell": {"a": 3.856, "c": 6.809}, "sites": [["Gd", "1a", 0, 0, 0], ["Tb", "1b", "1/3", "2/3", 0.4211], ["O", "1a", 0, 0, 0.3382], ["O", "1b", "1/3", "2/3", 0.0854], ["Se", "1c", "2/3", "1/3", 0.7096]]}}, "values": {"formation_energy_eV_per_atom": -3.389, "energy_above_hull_meV_per_atom": 1, "band_gap_eV": 2.53, "gap_is_direct": false, "least_direct_gap_eV": 2.67, "density_g_per_cm3": 7.98, "volume_Å3_per_atom": 17.77, "magnetic_order_without_the_4f_moments_of_Tb": "antiferromagnetic", "kind_of_order_is_decided_in_this_method": true, "net_moment_without_the_4f_moments_of_Tb_μB_per_formula_unit": 0.0, "dimensions_of_bonding": 3, "is_polar": true, "nearest_neighbours_Å": {"Tb–O": 2.28, "Gd–O": 2.31, "Tb–Se": 2.98}, "neighbours": {"Gd": "4 O at 2.31 Å and 3 Se at 3.00 Å", "Tb": "4 O (1 at 2.28 and 3 at 2.30 Å) and 3 Se at 2.98 Å", "O1": "3 Tb at 2.30 Å and 1 Gd at 2.31 Å", "O2": "1 Tb at 2.28 Å and 3 Gd at 2.31 Å", "Se": "3 Tb at 2.98 Å and 3 Gd at 3.00 Å"}, "shortest_distances_of_other_pairs_Å": {"Gd–Tb": 3.64, "Gd–Gd": 3.87, "Tb–Tb": 3.87}, "lowest_mixture_of_other_formulas": [{"formula": "Gd2O2Se", "space_group": "P-3m1", "share_of_atoms": 0.5, "formation_energy_eV_per_atom": -3.336, "structure_is_from": "the Materials Project"}, {"formula": "Tb2O2Se", "space_group": "P-3m1", "share_of_atoms": 0.5, "formation_energy_eV_per_atom": -3.445, "structure_is_from": "the Materials Project"}], "energy_above_that_mixture_meV_per_atom": 1}, "notes_on_the_results": {"notes": ["Through its 4 O and 3 Se, Gd shares edges with 6 Gd and 6 Tb, and corners with 3 Tb. Through its 4 O and 3 Se, Tb shares edges with 6 Gd and 6 Tb, and corners with 3 Gd.", "The formation energy is relative to ferromagnetic hcp Gd, hcp Tb (taken without spin, though weak 5d moments would lower that metal by about 20 meV per atom in r²SCAN with 4f frozen), O₂ molecules and trigonal Se."]}, "run_times": {"relaxation_and_ground_state": ["The learned potential PET-OMat, first guess at the structure, which DFT may not use (5 atoms): 13 s on 4 vCPUs (AMD EPYC).", "Our DFT code, r²SCAN single point, 8 runs (spin-polarised): from 11 s (5 atoms, 192 k-points, light settings) to 30 s (5 atoms, 576 k-points) on 4 vCPUs (Intel Xeon), summing to 2.7 min.", "Our DFT code, r²SCAN single point, 4 runs (spin-polarised): from 9 s (20 atoms, 48 k-points, light settings) to 66 s (20 atoms, 144 k-points) on 16 vCPUs, summing to 1.8 min.", "Our DFT code, r²SCAN relaxation (5 atoms, 144 k-points, spin-polarised, 6 steps): 30 s on 4 vCPUs (Intel Xeon).", "Our DFT code, r²SCAN single point with band energies, 3 runs (20 atoms, 144 k-points, spin-polarised): from 45 s (bands at 38 k-points) to 2.1 min (bands at 73 k-points) on 16 vCPUs, summing to 3.8 min.", "Together these used 1.7 vCPU-hours."]}}